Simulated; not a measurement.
{"formula": "GdFe3(BO3)4", "space_group": "R32", "property": "formation and cohesive energy", "units": {"formation energy": "eV per atom", "cohesive energy": "eV per atom"}, "notes": ["The measured volume is a single paper's, mostly at room temperature, and other papers' can differ from it by 1 or 2%.", "These energies are for 0 K, without zero-point motion, and without spin–orbit coupling unless their method names it.", "The starting structure is a measured one from the Crystallography Open Database, with 20 atoms in the primitive cell.", "The ground states with a U are in r²SCAN+U (U = 2.5 eV on Fe) and PBE+U (U = 3.5 eV on Fe).", "Each ground state has the lowest of a few collinear magnetic orders, which needn't be the real crystal's.", "A method without structure_from relaxed the crystal itself. Its time sums all of its runs on this crystal, with any search of magnetic orders. A method with structure_from starts from that ground state, whose runs its time leaves out, and so does one with relaxed_again_from, which then relaxes the crystal by its own method. Runs on elements and free atoms, which many crystals share, are mostly left out too. Machines differ, so like runs' times can differ severalfold. K-points are counted before symmetry."], "calculated": {"the local density approximation": [{"method": "LDA", "program": "our DFT code", "notes": ["Its PAW files were made for PBE, and in tests two programs' LDA formation energies typically differed by 0.01 eV per atom, and by 0.02 in oxides."], "values": {"formation energy": -2.309}, "volume_above_measured_percent": -2.7, "magnetic_order": "antiferromagnetic", "vCPU_hours": 0.92, "longest_run": "Our DFT code, LDA single point with band energies (40 atoms, 5×5×5 k-mesh, bands at 18 k-points, spin-polarised): 51 s on 16 vCPUs (Intel Xeon)", "notes_on_the_results": {"notes": ["Its formation energy is from hcp Gd (space group P6_3/mmc, antiferromagnetic in LDA, unlike the real metal), hcp Fe (space group P6_3/mmc; LDA puts this form 160 meV per atom lower than bcc Fe), α-rhombohedral B (space group R-3m) and O₂ molecules."]}}], "GGAs": [{"method": "BLYP", "program": "our DFT code", "values": {"formation energy": -2.214}, "volume_above_measured_percent": 7.4, "magnetic_order": "antiferromagnetic", "vCPU_hours": 1.0, "longest_run": "Our DFT code, BLYP single point with band energies (40 atoms, 108 k-points, bands at 61 k-points, spin-polarised): 55 s on 16 vCPUs (AMD EPYC)", "notes_on_the_results": {"notes": ["Its formation energy is from hcp Gd (space group P6_3/mmc, antiferromagnetic in BLYP, unlike the real metal), ferromagnetic bcc Fe (space group Im-3m), α-rhombohedral B (space group R-3m) and O₂ molecules."]}}, {"method": "PBE", "program": "VASP 6.6.1", "values": {"formation energy": -2.082}, "volume_above_measured_percent": 4.5, "magnetic_order": "antiferromagnetic", "notes_on_the_results": {"notes": ["Its formation energy is from hcp Gd (space group P6_3/mmc, antiferromagnetic in PBE, unlike the real metal), ferromagnetic bcc Fe (space group Im-3m), α-rhombohedral B (space group R-3m) and O₂ molecules."]}}, {"method": "PBE", "program": "our DFT code", "values": {"formation energy": -2.082}, "volume_above_measured_percent": 4.5, "magnetic_order": "antiferromagnetic", "vCPU_hours": 1.3, "longest_run": "Our DFT code, PBE single point with band energies (40 atoms, 108 k-points, bands at 48 k-points, spin-polarised): 76 s on 16 vCPUs (AMD EPYC)", "notes_on_the_results": {"notes": ["Its formation energy is from hcp Gd (space group P6_3/mmc, antiferromagnetic in PBE, unlike the real metal), ferromagnetic bcc Fe (space group Im-3m), α-rhombohedral B (space group R-3m) and O₂ molecules."]}}, {"method": "PBEsol", "program": "our DFT code", "values": {"formation energy": -2.12}, "volume_above_measured_percent": 0.8, "magnetic_order": "antiferromagnetic", "vCPU_hours": 1.0, "longest_run": "Our DFT code, PBEsol single point with band energies (40 atoms, 108 k-points, bands at 47 k-points, spin-polarised): 63 s on 16 vCPUs (AMD EPYC)", "notes_on_the_results": {"notes": ["Its formation energy is from hcp Gd (space group P6_3/mmc, antiferromagnetic in PBEsol, unlike the real metal), hcp Fe (space group P6_3/mmc, antiferromagnetic in PBEsol, unlike the real metal; PBEsol puts this form 37 meV per atom lower than bcc Fe), α-rhombohedral B (space group R-3m) and O₂ molecules."]}}, {"method": "PBEsol", "program": "VASP 6.6.1", "values": {"formation energy": -2.122}, "volume_above_measured_percent": 0.8, "magnetic_order": "antiferromagnetic", "notes_on_the_results": {"notes": ["Its formation energy is from hcp Gd (space group P6_3/mmc, antiferromagnetic in PBEsol, unlike the real metal), hcp Fe (space group P6_3/mmc, antiferromagnetic in PBEsol, unlike the real metal; PBEsol puts this form 36 meV per atom lower than bcc Fe), α-rhombohedral B (space group R-3m) and O₂ molecules."]}}, {"method": "revPBE", "program": "our DFT code", "values": {"formation energy": -1.961}, "volume_above_measured_percent": 6.9, "magnetic_order": "antiferromagnetic", "vCPU_hours": 1.0, "longest_run": "Our DFT code, revPBE single point with band energies (40 atoms, 108 k-points, bands at 43 k-points, spin-polarised): 46 s on 16 vCPUs (AMD EPYC)"}, {"method": "RPBE", "program": "our DFT code", "values": {"formation energy": -1.959}, "volume_above_measured_percent": 7.8, "magnetic_order": "antiferromagnetic", "vCPU_hours": 1.1, "longest_run": "Our DFT code, RPBE single point with band energies (40 atoms, 108 k-points, bands at 37 k-points, spin-polarised): 48 s on 16 vCPUs (AMD EPYC)"}], "GGAs with dispersion forces": [{"method": "BEEF-vdW", "program": "VASP 6.6.1", "values": {"formation energy": -2.124}, "volume_above_measured_percent": 5.7, "magnetic_order": "antiferromagnetic", "notes_on_the_results": {"notes": ["Its formation energy is from hcp Gd (space group P6_3/mmc, antiferromagnetic in BEEF-vdW, unlike the real metal), ferromagnetic bcc Fe (space group Im-3m), α-rhombohedral B (space group R-3m) and O₂ molecules."]}}, {"method": "optB88-vdW", "program": "VASP 6.6.1", "values": {"formation energy": -2.315}, "volume_above_measured_percent": 3.1, "magnetic_order": "antiferromagnetic", "notes_on_the_results": {"notes": ["Its formation energy is from hcp Gd (space group P6_3/mmc, antiferromagnetic in optB88-vdW, unlike the real metal), ferromagnetic bcc Fe (space group Im-3m), α-rhombohedral B (space group R-3m) and O₂ molecules."]}}, {"method": "PBE+D3", "program": "our DFT code", "caution": "Some of these results are doubtful; see the notes after them.", "values": {"formation energy": -2.11}, "volume_above_measured_percent": 2.9, "magnetic_order": "antiferromagnetic", "vCPU_hours": 1.2, "longest_run": "Our DFT code, PBE+D3 single point with band energies (40 atoms, 108 k-points, bands at 48 k-points, spin-polarised): 58 s on 16 vCPUs (Intel Xeon)", "notes_on_the_results": {"notes": ["Its formation energy is from hcp Gd (space group P6_3/mmc, antiferromagnetic in PBE+D3, unlike the real metal), ferromagnetic bcc Fe (space group Im-3m), α-rhombohedral B (space group R-3m) and O₂ molecules.", "D3's coefficients change steeply with this crystal's size, which may have given it a false cell, energy, modulus or magnetic order."]}}, {"method": "rev-vdW-DF2", "program": "VASP 6.6.1", "values": {"formation energy": -2.222}, "volume_above_measured_percent": 2.6, "magnetic_order": "antiferromagnetic", "notes_on_the_results": {"notes": ["Its formation energy is from hcp Gd (space group P6_3/mmc, antiferromagnetic in rev-vdW-DF2, unlike the real metal), ferromagnetic bcc Fe (space group Im-3m), α-rhombohedral B (space group R-3m) and O₂ molecules."]}}, {"method": "revPBE+D3", "program": "our DFT code", "caution": "Some of these results are doubtful; see the notes after them.", "values": {"formation energy": -2.02}, "volume_above_measured_percent": 3.5, "magnetic_order": "antiferromagnetic", "vCPU_hours": 0.96, "longest_run": "Our DFT code, revPBE+D3 single point with band energies (40 atoms, 108 k-points, bands at 37 k-points, spin-polarised): 58 s on 16 vCPUs (AMD EPYC)", "notes_on_the_results": {"notes": ["Its formation energy is from hcp Gd (space group P6_3/mmc, antiferromagnetic in revPBE+D3, unlike the real metal), ferromagnetic bcc Fe (space group Im-3m), α-rhombohedral B (space group R-3m) and O₂ molecules.", "D3's coefficients change steeply with this crystal's size, which may have given it a false cell, energy, modulus or magnetic order."]}}, {"method": "rVV10", "program": "VASP 6.6.1", "values": {"formation energy": -2.247}, "volume_above_measured_percent": 4.8, "magnetic_order": "antiferromagnetic", "notes_on_the_results": {"notes": ["Its formation energy is from hcp Gd (space group P6_3/mmc, antiferromagnetic in rVV10, unlike the real metal), ferromagnetic bcc Fe (space group Im-3m), α-rhombohedral B (space group R-3m) and O₂ molecules."]}}, {"method": "vdW-DF-cx", "program": "VASP 6.6.1", "values": {"formation energy": -2.17}, "volume_above_measured_percent": 1.6, "magnetic_order": "antiferromagnetic", "notes_on_the_results": {"notes": ["Its formation energy is from hcp Gd (space group P6_3/mmc, antiferromagnetic in vdW-DF-cx, unlike the real metal), ferromagnetic bcc Fe (space group Im-3m), α-rhombohedral B (space group R-3m) and O₂ molecules."]}}, {"method": "vdW-DF2", "program": "VASP 6.6.1", "values": {"formation energy": -2.375}, "volume_above_measured_percent": 8.7, "magnetic_order": "antiferromagnetic", "notes_on_the_results": {"notes": ["Its formation energy is from hcp Gd (space group P6_3/mmc, antiferromagnetic in vdW-DF2, unlike the real metal), ferromagnetic bcc Fe (space group Im-3m), α-rhombohedral B (space group R-3m) and O₂ molecules."]}}, {"method": "vdW-DF3-opt2", "program": "VASP 6.6.1", "values": {"formation energy": -2.25}, "volume_above_measured_percent": 2.1, "magnetic_order": "antiferromagnetic", "notes_on_the_results": {"notes": ["Its formation energy is from hcp Gd (space group P6_3/mmc, antiferromagnetic in vdW-DF3-opt2, unlike the real metal), ferromagnetic bcc Fe (space group Im-3m), α-rhombohedral B (space group R-3m) and O₂ molecules."]}}], "meta-GGAs": [{"method": "LAK", "program": "VASP 6.6.1", "values": {"formation energy": -2.474}, "volume_above_measured_percent": 3.6, "magnetic_order": "antiferromagnetic"}, {"method": "r²SCAN", "program": "our DFT code", "values": {"formation energy": -2.401, "cohesive energy": 6.24}, "volume_above_measured_percent": 1.6, "magnetic_order": "antiferromagnetic", "vCPU_hours": 0.99, "longest_run": "Our DFT code, r²SCAN single point with band energies (40 atoms, 108 k-points, bands at 43 k-points, spin-polarised): 40 s on 16 vCPUs (AMD EPYC)"}, {"method": "r²SCAN", "program": "VASP 6.6.1", "values": {"formation energy": -2.405, "cohesive energy": 6.22}, "volume_above_measured_percent": 1.5, "magnetic_order": "antiferromagnetic"}, {"method": "r²SCAN+D3", "program": "our DFT code", "values": {"formation energy": -2.418}, "volume_above_measured_percent": 0.9, "magnetic_order": "antiferromagnetic", "vCPU_hours": 1.1, "longest_run": "Our DFT code, r²SCAN+D3 single point with band energies (40 atoms, 108 k-points, bands at 27 k-points, spin-polarised): 50 s on 16 vCPUs (Intel Xeon)"}, {"method": "r²SCAN+D4", "program": "our DFT code", "values": {"formation energy": -2.44}, "volume_above_measured_percent": 0.9, "magnetic_order": "antiferromagnetic", "vCPU_hours": 1.2, "longest_run": "Our DFT code, r²SCAN+D4 single point with band energies (40 atoms, 108 k-points, bands at 43 k-points, spin-polarised): 67 s on 16 vCPUs (Intel Xeon)"}, {"method": "r²SCAN+rVV10", "program": "our DFT code", "values": {"formation energy": -2.443, "cohesive energy": 6.37}, "volume_above_measured_percent": 0.8, "magnetic_order": "antiferromagnetic", "vCPU_hours": 1.1, "longest_run": "Our DFT code, r²SCAN+rVV10 single point with band energies (40 atoms, 108 k-points, bands at 43 k-points, spin-polarised): 72 s on 16 vCPUs (Intel Xeon)"}], "functionals with a Hubbard U": [{"method": "PBE+U", "program": "our DFT code", "is_fitted_to_such_measurements": true, "notes": ["The reference energies of O₂, F₂, Cl₂ and each metal with a U, and most values of U, were fitted to measured formation enthalpies, which may have included this crystal's."], "values": {"formation energy": -2.466}, "volume_above_measured_percent": 5.1, "magnetic_order": "antiferromagnetic", "vCPU_hours": 0.98, "longest_run": "Our DFT code, PBE+U single point with band energies (40 atoms, 108 k-points, bands at 43 k-points, spin-polarised): 69 s on 16 vCPUs (Intel Xeon)", "notes_on_the_results": {"notes": ["Its formation energy is from hcp Gd (space group P6_3/mmc, antiferromagnetic in PBE, unlike the real metal), Fe's fitted energy, α-rhombohedral B (space group R-3m) and O₂'s fitted energy."]}}, {"method": "r²SCAN+U", "program": "our DFT code", "is_fitted_to_such_measurements": true, "notes": ["The reference energies of O₂, F₂, Cl₂ and each metal with a U, and most values of U, were fitted to measured formation enthalpies, which may have included this crystal's."], "values": {"formation energy": -2.486}, "volume_above_measured_percent": 2.0, "magnetic_order": "antiferromagnetic", "vCPU_hours": 1.3, "longest_run": "Our DFT code, r²SCAN+U single point with band energies (40 atoms, 108 k-points, bands at 43 k-points, spin-polarised): 58 s on 16 vCPUs (AMD EPYC)"}], "hybrid functionals": [{"method": "B3LYP", "program": "our DFT code", "values": {"formation energy": -2.489}, "volume_above_measured_percent": 3.9, "magnetic_order": "antiferromagnetic", "vCPU_hours": 6.4, "longest_run": "Our DFT code, B3LYP single point (40 atoms, 16 k-points, spin-polarised): 5.3 min on 16 vCPUs (Intel Xeon)"}, {"method": "HSE06", "program": "our DFT code", "values": {"formation energy": -2.389}, "volume_above_measured_percent": 1.5, "magnetic_order": "antiferromagnetic", "vCPU_hours": 4.7, "longest_run": "Our DFT code, HSE06 single point (40 atoms, 16 k-points, spin-polarised): 3.0 min on 16 vCPUs (AMD EPYC)"}, {"method": "HSE06+D3", "program": "our DFT code", "values": {"formation energy": -2.41}, "volume_above_measured_percent": 0.1, "magnetic_order": "antiferromagnetic", "vCPU_hours": 5.1, "longest_run": "Our DFT code, HSE06+D3 single point (40 atoms, 16 k-points, spin-polarised): 4.1 min on 16 vCPUs (AMD EPYC)"}, {"method": "HSEsol", "program": "our DFT code", "values": {"formation energy": -2.444}, "volume_above_measured_percent": -0.8, "magnetic_order": "antiferromagnetic", "vCPU_hours": 17, "longest_run": "Our DFT code, HSEsol relaxation (40 atoms, 16 k-points, spin-polarised, 5 steps): 22 min on 16 vCPUs (Intel Xeon)"}, {"method": "PBE0", "program": "our DFT code", "values": {"formation energy": -2.395}, "volume_above_measured_percent": 1.5, "magnetic_order": "antiferromagnetic", "vCPU_hours": 6.3, "longest_run": "Our DFT code, PBE0 single point (40 atoms, 16 k-points, spin-polarised): 6.1 min on 16 vCPUs (Intel Xeon)"}, {"method": "r²SCAN0", "program": "our DFT code", "values": {"formation energy": -2.609}, "volume_above_measured_percent": 0.0, "magnetic_order": "antiferromagnetic", "vCPU_hours": 8.2, "longest_run": "Our DFT code, r²SCAN0 single point (40 atoms, 16 k-points, spin-polarised): 7.5 min on 16 vCPUs (Intel Xeon)", "notes_on_the_results": {"notes": ["Its formation energy is from hcp Gd (space group P6_3/mmc, antiferromagnetic in the lowest state that our search found in r²SCAN0, unlike the real metal), ferromagnetic bcc Fe (space group Im-3m), α-rhombohedral B (space group R-3m) and O₂ molecules."]}}, {"method": "r²SCANh", "program": "our DFT code", "values": {"formation energy": -2.486}, "volume_above_measured_percent": 0.9, "magnetic_order": "antiferromagnetic", "vCPU_hours": 5.2, "longest_run": "Our DFT code, r²SCANh single point (40 atoms, 16 k-points, spin-polarised): 4.4 min on 16 vCPUs (AMD EPYC)"}]}, "without_a_value": [{"methods": ["SCAN in VASP"], "why": "Our set-up doesn't run it."}, {"methods": ["AM05 in VASP"], "why": "It ran, and gave no value of this that we count. Its report says: Elemental O couldn't be calculated in AM05, so there is no formation energy."}, {"methods": ["optB86b-vdW in VASP"], "why": "It ran, and gave no value of this that we count. Its report says: Elemental Fe couldn't be calculated in optB86b-vdW, so there is no formation energy."}, {"methods": ["r²SCAN in ABINIT"], "why": "It gave no result. The electrons did not reach self-consistency."}, {"methods": ["revTPSS in VASP"], "why": "Our set-up doesn't run it."}, {"methods": ["MS2 in VASP"], "why": "Our set-up doesn't run it."}, {"methods": ["r²SCAN-L in VASP"], "why": "Our set-up doesn't run it."}, {"methods": ["OFR2 in VASP"], "why": "Our set-up doesn't run it."}]}